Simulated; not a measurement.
{"formula": "ScCoGa", "space_group": "P-62m", "property": "relaxed structure and formation energy", "method": {"name": "r²SCAN", "program": "dft", "known_error": "On magnetic metals in our tests, it missed measured formation enthalpies by 0.08 eV per atom and volumes by 2% on average. Its competing phases and elements may have used any of our builds. Put on one zero, their energies agreed within 0.13 meV per atom in nine of ten, but about one magnetic run in fifty ended in another state."}, "notes": ["A learned potential took the relaxation's first steps, and DFT finished it. No distortion of lower symmetry was looked for, except any that an order of spins or orbitals brings, so the crystal may be unstable against one.", "The hull is built from a list of measured and predicted phases of these elements, in the same method. Most of those were relaxed by a learned potential and then loosely by DFT, which in a few left the potential's cell as it was.", "In our tests the cohesive energies of 22 transition metals missed by 0.4 eV per atom on average, and a compound carries its elements' errors in proportion.", "The states at the Fermi level are averaged over about 0.1 eV.", "A label such as Co1 counts that element's sites, in the structure's order.", "The formation energy is relative to hcp Sc (ferromagnetic in r²SCAN, unlike the real metal; the moments lower that metal by about 40 meV per Sc atom), ferromagnetic fcc Co (lower in r²SCAN than its usual form) and α-Ga.", "r²SCAN puts the magnetic metals Cr, Fe and Co too low in energy beside many of their compounds, so one that has been made can seem unstable, most of all where that element is among its competing phases. In our tests, the formation energies of CoSb, Co₂P, Zr₂Co, HfCo₂, FeGe, FeSi and Cr₃Si lay about 0.1 to 0.2 eV per atom above measured ones, but those of Pt's alloys with Cr or Fe (CrPt₃, FePt, FePt₃ and Fe₃Pt) lay about as far below.", "r²SCAN can give a metal moments that are too large, or that the real one lacks, and can choose the wrong order."], "caution": "Some of these results are doubtful; see the notes after them.", "values": {"formation_energy_eV_per_atom": -0.439, "energy_above_hull_meV_per_atom": 77, "cohesive_energy_eV_per_atom": 4.3, "band_gap_eV": 0.0, "states_at_fermi_level_per_eV_per_atom": 0.58, "unenhanced_sommerfeld_coefficient_mJ_per_K2_per_mol_of_atoms": 1.36, "density_g_per_cm3": 6.23, "volume_Å3_per_atom": 15.42, "magnetic_order": "antiferromagnetic", "kind_of_order_is_decided_in_this_method": true, "net_moment_μB_per_formula_unit": 0.0, "dimensions_of_bonding": 3, "is_polar": false, "nearest_neighbours_Å": {"Co–Ga": 2.48, "Sc–Co": 2.7}, "neighbours": {"Sc": "5 Co (4 at 2.70 and 1 at 2.77 Å), 6 Ga (2 at 2.86 and 4 at 2.96 Å) and 2 Sc at 3.34 Å", "Co1": "6 Ga at 2.48 Å and 3 Sc at 2.77 Å", "Co2": "3 Ga at 2.58 Å and 6 Sc at 2.70 Å", "Ga": "4 Co (2 at 2.48 and 2 at 2.58 Å) and 6 Sc (2 at 2.86 and 4 at 2.96 Å)"}, "shortest_distances_of_other_pairs_Å": {"Ga–Ga": 3.18, "Co–Co": 3.34}, "lowest_mixture_of_other_formulas": [{"formula": "Sc2Co3Ga", "space_group": "P6_3/mmc", "share_of_atoms": 0.571, "formation_energy_eV_per_atom": -0.416, "structure_is_from": "OQMD"}, {"formula": "Sc3CoGa5", "space_group": "P-62m", "share_of_atoms": 0.429, "formation_energy_eV_per_atom": -0.651, "structure_is_by_analogy": true}], "energy_above_that_mixture_meV_per_atom": 77}, "structure": {"cell": {"a": 6.93, "c": 3.336}, "sites": [["Sc", "3f", 0.4001, 0, 0], ["Co", "1a", 0, 0, 0], ["Co", "2d", "1/3", "2/3", 0.5], ["Ga", "3g", 0.7355, 0, 0.5]], "relaxed_in": "r²SCAN", "before_relaxation": {"source": "a calculated one from the Alexandria database", "space_group": "P-62m", "cell": {"a": 6.828, "c": 3.454}, "sites": [["Sc", "3f", 0.4041, 0, 0], ["Co", "1a", 0, 0, 0], ["Co", "2d", "1/3", "2/3", 0.5], ["Ga", "3g", 0.7403, 0, 0.5]]}}, "notes_on_the_results": {"notes": ["Another structure of this formula, one built by analogy with a form of YCoGa, in space group Pnma, lies 41 meV per atom below the crystal. That structure has a formation energy of −0.480 eV per atom and 15.9 Å³ per atom, and is listed with 12 atoms in its primitive cell. On its own mesh of k-points, that structure's gap is zero in r²SCAN.", "In its magnetic order, a distortion strains the crystal by up to 1.1% and shifts atoms by up to 0.08 Å, which is averaged out in the structure that is given."]}, "run_times": {"relaxation_and_ground_state": ["The learned potential PET-OMat, first guess at the structure, which DFT may not use (9 atoms): 10 s on 4 vCPUs (AMD EPYC).", "r²SCAN single point, 7 runs (9 atoms): from 13 s (112 k-points, spin-polarised) to 46 s (735 k-points, spin-polarised) on 4 vCPUs (AMD EPYC), summing to 3.4 min.", "r²SCAN single point, 11 runs (spin-polarised): from 19 s (18 atoms, 6×6×6 k-mesh, light settings) to 43 s (18 atoms, 480 k-points) on 16 vCPUs (AMD EPYC), summing to 5.0 min.", "r²SCAN relaxation, 5 runs (spin-polarised): from 17 s (9 atoms, 735 k-points, 4 steps) to 66 s (18 atoms, 144 k-points, 10 steps) on 16 vCPUs (AMD EPYC), summing to 2.5 min.", "r²SCAN single point with band energies (18 atoms, 480 k-points, bands at 167 k-points, spin-polarised): 85 s on 16 vCPUs (AMD EPYC).", "Together these used 2.6 vCPU-hours."]}}